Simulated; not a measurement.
{"title": "SiH₃Cl(g) → SiH₂Cl* + H*, at two neighbouring top atoms (bare Si and bare Si) on otherwise H-covered Si(111)", "sort": "dissociative adsorption", "process": "epitaxy on Si from the vapour, or its doping, pretreatment or contamination", "equation": "SiH₃Cl(g) → SiH₂Cl* + H*", "surface": "H-covered Si(111): unreconstructed. Each dangling bond bears H, except at the reacting site. The site is two neighbouring top atoms (Si and Si), which are bare. What it costs to uncover a site isn't counted. In the equation, * marks a group on the surface.", "molecules": ["chlorosilane"], "series": [{"series": "dissociative adsorption, as the face changes (reaction: SiH₃Cl(g) → SiH₂Cl* + H*; crystal: Si; cover of the other sites: H)", "what_changes": "the face", "here": "(111), at two neighbouring top atoms (bare Si and bare Si)"}, {"series": "dissociative adsorption, as the reaction changes (crystal: Si; face: (111); cover of the other sites: H; at two neighbouring top atoms (bare Si and bare Si))", "what_changes": "the reaction", "here": "SiH₃Cl(g) → SiH₂Cl* + H*"}], "method": {"slab": "The slab has 8 atomic layers, and was built at the bulk's r²SCAN+rVV10 lattice constants. Its lowest two layers are held, as is the underside's ending of H. The top's reconstruction and cover were chosen, and weren't tested against others. For this record DFT relaxed all but the 27 held atoms of the slab's 88 (Si₇₂H₁₆), in a periodic cell of 11.53 by 11.53 Å at 120° (1.15 nm²) that is 30 Å high.", "dft": "Plane-wave PAW DFT in our DFT code, with a cutoff of 510 eV (around which the plane waves fade out), a 2×2 mesh of k-points shifted from Γ by 0.5 and 0.5 of a step, Gaussian smearing of 0.02 eV and a dipole correction. Each gas is one molecule in a box, at the same cutoff. Structures were converged on r²SCAN+rVV10's own forces, to 0.03 eV/Å unless a doubt says otherwise, by our optimiser, in which a learned potential only chooses the next point. Each energy is then a single point with a search for lower electronic states, magnetic ones included. The values in HSE06-D3(BJ), rev-vdW-DF2 and RPBE are such single points on r²SCAN+rVV10's structures, and not those methods' own minima or saddles. RPBE has no dispersion term, so can put a state that dispersion binds, as it does a large adsorbed molecule, far too high.", "search": "Paths were searched with the potential PET-MAD (PET-MAD-S 1.6, learned from r²SCAN without spin), with D3(BJ) added. From 2 choices of reacting atoms it relaxed 100 poses with the bonds half made, tried to climb from 7 of them to saddles, and drove the bonds from 10 other starts, and found 11 paths, repeats included. 3 of the lowest paths were then tried in DFT. The record gives one that runs downhill from the gas if there is one, and otherwise the lowest, preferring those without side reactions. Each saddle has a negative curvature in DFT, and was followed down on both sides. A lower path, or another reaction altogether, may exist. Any barrier between the gas and the path's start wasn't searched for in DFT.", "zero_point_terms": "They are harmonic, from the vibrations of 12 atoms at and around the reacting bonds, with all the others held. Each is for r²SCAN+rVV10's own states, and needn't suit a method whose value is between others."}, "known_errors": ["This sort of step missed our check against measurements. Against 3 measured activation energies of hydrides' and HCl's sticking on Si(001) and Ge(001), with zero-point terms added and the lowest of our mechanisms for each, r²SCAN+rVV10 was off by 0.33 eV on average (98% of their mean size), and too low in each. On the same structures the error was 0.26 eV (77%) in HSE06-D3(BJ), 0.21 eV (62%) in rev-vdW-DF2, 0.19 eV (57%) in RPBE. An apparent activation energy of sticking is only a rough measure of the saddle's energy from the gas.", "In 94 random steps of this kind, a second search with two to four times the tries found a path more than 0.1 eV lower, or one with no barrier, in 6, where barriers averaged 1.0 eV. Six slower ones hadn't ended, and neither search can find a mechanism that wasn't among its routes.", "On our structures, mostly of non-metals, VASP's single points repeated 133 of r²SCAN+rVV10's barriers to 0.008 eV on average (1% of their mean size), and 159 reaction energies to 0.012 eV (1%). A finer k-mesh moved such values by under 0.01 eV on average (under 1%), and by 0.17 eV at most.", "Energies are electronic ones, extrapolated to no smearing, with no zero-point, thermal or entropy terms and no spin–orbit coupling. They hold for this slab and coverage, and the slab's size wasn't varied for this case."], "reacting_bonds": {"site_and_mechanism": "SiH₂Cl goes to a surface Si atom and H to the other", "bonds_to_form": ["Si89–Si5", "H91–Si1"], "bonds_to_break": ["Si89–H91"]}, "outcome": "One saddle was found on the path.", "values": [{"quantity": "barrier", "definition": "The energy of the saddle less that of the path's start.", "eV": {"r²SCAN+rVV10": 0.09, "HSE06-D3(BJ)": 0.09, "rev-vdW-DF2": -0.08, "RPBE": 0.0}, "agreement": "The slab's 3 methods with dispersion disagree on the sign, and span 0.17 eV.", "zero_point_term_to_add_eV": {"r²SCAN+rVV10": -0.05}}, {"quantity": "saddle's energy from the gas", "definition": "The energy of the saddle less that of the reactants apart. It's negative where the saddle lies below the gas's level.", "eV": {"r²SCAN+rVV10": -0.18, "HSE06-D3(BJ)": -0.33, "rev-vdW-DF2": -0.39, "RPBE": 0.15}, "agreement": "The slab's 3 methods with dispersion agree on the sign, and span 0.21 eV, or 117% of r²SCAN+rVV10's value. RPBE, without dispersion, has the opposite sign to r²SCAN+rVV10.", "zero_point_term_to_add_eV": {"r²SCAN+rVV10": -0.04}}, {"quantity": "reverse barrier", "definition": "The energy of the saddle less that of the path's end.", "eV": {"r²SCAN+rVV10": 2.35, "HSE06-D3(BJ)": 2.37, "rev-vdW-DF2": 2.16, "RPBE": 2.13}, "agreement": "The slab's 3 methods with dispersion span 0.21 eV, or 9% of r²SCAN+rVV10's value.", "zero_point_term_to_add_eV": {"r²SCAN+rVV10": -0.07}}, {"quantity": "largest rise", "definition": "Each method's own largest rise from one state to a later one, between the reactants and the products, among the states that it calculated. In r²SCAN+rVV10 it's from the path's start to the saddle.", "eV": {"r²SCAN+rVV10": 0.09, "HSE06-D3(BJ)": 0.09, "rev-vdW-DF2": 0.0, "RPBE": 0.15}, "agreement": "The slab's 3 methods with dispersion span 0.09 eV.", "zero_point_term_to_add_eV": {"r²SCAN+rVV10": -0.05}}, {"quantity": "adsorption energy", "definition": "The energy of the path's start less that of the reactants apart. It's negative where the gas binds, before it reacts. Only places near the reacting sites were searched.", "eV": {"r²SCAN+rVV10": -0.27, "HSE06-D3(BJ)": -0.42, "rev-vdW-DF2": -0.3, "RPBE": 0.15}, "agreement": "The slab's 3 methods with dispersion agree on the sign, and span 0.15 eV, or 56% of r²SCAN+rVV10's value. RPBE, without dispersion, has the opposite sign to r²SCAN+rVV10.", "zero_point_term_to_add_eV": {"r²SCAN+rVV10": 0.01}}, {"quantity": "reaction energy", "definition": "The energy of the path's end less that of the reactants apart. It's negative where the step releases energy. The product is the minimum in which this path ends, and may not be the lowest.", "eV": {"r²SCAN+rVV10": -2.53, "HSE06-D3(BJ)": -2.7, "rev-vdW-DF2": -2.55, "RPBE": -1.98}, "agreement": "The slab's 3 methods with dispersion agree on the sign, and span 0.17 eV, or 7% of r²SCAN+rVV10's value. RPBE, without dispersion, has the same sign as r²SCAN+rVV10.", "zero_point_term_to_add_eV": {"r²SCAN+rVV10": 0.04}}], "rate_constants": {"about": "log₁₀ of rates in s⁻¹ over one saddle at one site, by harmonic transition-state theory. Each takes its method's energies, and r²SCAN+rVV10's quantum vibrations of the atoms that the zero-point terms cover, with those under 50 cm⁻¹ raised to that. The spread is that of the methods with dispersion. It isn't the whole error, since tunnelling, other paths, anharmonic motion and the other atoms' entropy are left out. None is given where a barrier is too low for the theory, or from a molecule that the method binds by under 3kT. They haven't been checked against measurements, and aren't rates of growth or etching.", "tables": [{"of": "From the gas over the saddle. It's for a free site and an ideal gas at 1 Torr, and holds while adsorbed molecules mostly desorb again. None is given where they would mostly fill the site.", "rates": [{"celsius": 400, "log10_per_second": {"r²SCAN+rVV10": 3.5, "HSE06-D3(BJ)": 4.6, "rev-vdW-DF2": null, "RPBE": 1.0}}, {"celsius": 600, "log10_per_second": {"r²SCAN+rVV10": 3.3, "HSE06-D3(BJ)": 4.2, "rev-vdW-DF2": 4.5, "RPBE": 1.4}, "spread_in_decades": 1.2}, {"celsius": 800, "log10_per_second": {"r²SCAN+rVV10": 3.3, "HSE06-D3(BJ)": 4.0, "rev-vdW-DF2": 4.3, "RPBE": 1.7}, "spread_in_decades": 1.0}, {"celsius": 1000, "log10_per_second": {"r²SCAN+rVV10": 3.3, "HSE06-D3(BJ)": 3.9, "rev-vdW-DF2": 4.1, "RPBE": 2.0}, "spread_in_decades": 0.8}]}, {"of": "From the path's start over the saddle. The molecule can desorb instead, so this doesn't rank gases by how readily they react.", "rates": [{"celsius": 400, "log10_per_second": {"r²SCAN+rVV10": 11.4, "HSE06-D3(BJ)": 11.4, "rev-vdW-DF2": null, "RPBE": null}}, {"celsius": 600, "log10_per_second": {"r²SCAN+rVV10": 11.5, "HSE06-D3(BJ)": 11.5, "rev-vdW-DF2": null, "RPBE": null}}, {"celsius": 800, "log10_per_second": {"r²SCAN+rVV10": null, "HSE06-D3(BJ)": 11.6, "rev-vdW-DF2": null, "RPBE": null}}, {"celsius": 1000, "log10_per_second": {"r²SCAN+rVV10": null, "HSE06-D3(BJ)": 11.6, "rev-vdW-DF2": null, "RPBE": null}}]}, {"of": "Backwards from the path's end over the saddle.", "rates": [{"celsius": 400, "log10_per_second": {"r²SCAN+rVV10": -3.9, "HSE06-D3(BJ)": -4.1, "rev-vdW-DF2": -2.5, "RPBE": -2.2}, "spread_in_decades": 1.6}, {"celsius": 600, "log10_per_second": {"r²SCAN+rVV10": 0.1, "HSE06-D3(BJ)": -0.1, "rev-vdW-DF2": 1.2, "RPBE": 1.4}, "spread_in_decades": 1.3}, {"celsius": 800, "log10_per_second": {"r²SCAN+rVV10": 2.6, "HSE06-D3(BJ)": 2.5, "rev-vdW-DF2": 3.5, "RPBE": 3.6}, "spread_in_decades": 1.0}, {"celsius": 1000, "log10_per_second": {"r²SCAN+rVV10": 4.3, "HSE06-D3(BJ)": 4.2, "rev-vdW-DF2": 5.0, "RPBE": 5.2}, "spread_in_decades": 0.8}]}]}, "notes": ["Where two minima follow each other on the path, the saddle between them wasn't located. They can differ in conformation or in bonding.", "In the potential, 2 of the 11 paths that were found reached the product with no saddle."], "states": {"about": "All of these are r²SCAN+rVV10's, unless a key names another method. An atom's number is its place in the cell, and a bonded neighbour is any atom within about 1.3 times the sum of the covalent radii, which at a saddle can be a mere contact. Energies count from the surface before the step, with any arriving gas far away. An imaginary wavenumber is from DFT's curvature along a direction that the optimiser's model gave, so its size is a lower limit. Stiff vibrations are the harmonic ones above 1300 cm⁻¹, of the atoms around the reacting bonds alone. Bader's charges are left out where their basins were doubtful, and on a slab with covalent bonds between like atoms, where their signs can mislead. Löwdin's are on another scale, and are too positive by the electrons that their orbitals miss, as their mean shows. Atoms' moments are Hirshfeld's. A slab's gap and edges are those of the whole thin slab at its k-points, surface states and underside included, so they aren't the material's own. Those points omit Γ, so they can overstate even the slab's gap, and serve only to compare states. Where a molecule has no bound empty level, its LUMO is a state of its box. The dipole is the whole cell's, and is positive where its positive end is on top.", "in_order": [{"state": "the surface before the step", "is": "a minimum", "bonded_neighbours_Å": {"Si1": "Si10 2.33, Si14 2.33, Si13 2.33", "Si5": "Si18 2.33, Si14 2.33, Si17 2.33"}, "loewdin_charges_e": {"Si1": 0.03, "Si5": 0.03, "mean of all atoms": 0.04}, "moments_muB": {"cell": 0.0, "Si1": -0.58, "Si5": 0.58}, "gap_eV": {"r²SCAN+rVV10": 1.05, "HSE06-D3(BJ)": 1.42}, "band_edges_from_the_vacuum_eV": {"r²SCAN+rVV10": {"highest_filled": -5.02, "lowest_empty": -3.98}, "HSE06-D3(BJ)": {"highest_filled": -5.24, "lowest_empty": -3.82}}, "dipole_e_Å": -0.02}, {"state": "the arriving gas", "is": "a molecule of SiH₃Cl", "lengths_Å": {"Si89–H91": 1.48}, "stiff_vibrations_per_cm": [2246, 2255, 2256], "bonded_neighbours_Å": {"Si89": "H92 1.48, H91 1.48, H93 1.48, Cl90 2.05", "H91": "Si89 1.48"}, "loewdin_charges_e": {"Si89": 0.8, "H91": -0.08, "mean of all atoms": 0.06}, "homo_lumo_gap_eV": {"r²SCAN+rVV10": 7.31, "HSE06-D3(BJ)": 7.88}}, {"state": "the path's start", "is": "a minimum", "energy_eV": -0.27, "lengths_Å": {"Si89–Si5": 4.3, "H91–Si1": 3.2, "Si89–H91": 1.48}, "stiff_vibrations_per_cm": [2202, 2236, 2248], "bonded_neighbours_Å": {"Si1": "Si10 2.32, Si14 2.32, Si13 2.33", "Si5": "Si18 2.32, Si14 2.32, Si17 2.33", "Si89": "H93 1.48, H92 1.48, H91 1.48, Cl90 2.06", "H91": "Si89 1.48"}, "loewdin_charges_e": {"Si1": 0.02, "Si5": 0.02, "Si89": 0.76, "H91": -0.1, "mean of all atoms": 0.04}, "moments_muB": {"cell": 0.0, "Si5": 0.55, "Si1": -0.52}, "gap_eV": {"r²SCAN+rVV10": 1.05, "HSE06-D3(BJ)": 1.43}, "dipole_e_Å": -0.01}, {"state": "intermediate 1", "is": "a minimum", "energy_eV": -0.26, "lengths_Å": {"Si89–Si5": 3.37, "H91–Si1": 2.81, "Si89–H91": 1.49}}, {"state": "the saddle", "is": "a saddle", "energy_eV": -0.18, "lengths_Å": {"Si89–Si5": 2.96, "H91–Si1": 2.16, "Si89–H91": 1.54}, "angles_deg": {"H91–Si89–Si5": 65, "Si89–H91–Si1": 169}, "imaginary_wavenumber_per_cm": 204, "stiff_vibrations_per_cm": [1653, 2222, 2247], "bonded_neighbours_Å": {"Si1": "Si14 2.31, Si13 2.33, Si10 2.34", "Si5": "Si14 2.32, Si17 2.34, Si18 2.35", "Si89": "H93 1.48, H92 1.48, H91 1.54, Cl90 2.09", "H91": "Si89 1.54"}, "loewdin_charges_e": {"Si1": 0.1, "Si5": -0.02, "Si89": 0.69, "H91": -0.11, "mean of all atoms": 0.04}, "moments_muB": {"cell": 0.0, "Si1": -0.31, "Si5": 0.27}, "gap_eV": {"r²SCAN+rVV10": 0.73, "HSE06-D3(BJ)": 0.99}, "dipole_e_Å": -0.32}, {"state": "the path's end", "is": "a minimum", "energy_eV": -2.53, "lengths_Å": {"Si89–Si5": 2.34, "H91–Si1": 1.49, "Si89–H91": 4.15}, "stiff_vibrations_per_cm": [2166, 2210, 2220], "bonded_neighbours_Å": {"Si1": "H91 1.49, Si10 2.34, Si13 2.35, Si14 2.35", "Si5": "Si89 2.34, Si14 2.35, Si17 2.35, Si18 2.35", "Si89": "H93 1.48, H92 1.48, Cl90 2.07, Si5 2.34", "H91": "Si1 1.49"}, "loewdin_charges_e": {"Si1": 0.15, "Si5": 0.0, "Si89": 0.63, "H91": -0.04, "mean of all atoms": 0.04}, "gap_eV": {"r²SCAN+rVV10": 1.26, "HSE06-D3(BJ)": 1.68}, "dipole_e_Å": -0.11}]}, "structures": {"about": "Positions in Å of the reacting groups and the atoms that hold them, with the vacuum along +z. The slab is periodic in its plane, so two bonded atoms may be printed a cell apart. The minima and saddles are r²SCAN+rVV10's.", "the path's start": "Si1 0.01 2.20 17.58; Si5 1.94 5.55 17.58; Si10 0.01 -0.02 16.90; Si13 -1.92 3.32 16.92; Si14 1.93 3.32 16.92; Si17 0.00 6.66 16.91; Si18 3.86 6.66 16.90; Si89 0.45 3.38 20.98; Cl90 -1.43 2.54 21.06; H91 0.48 4.38 19.88; H92 0.69 4.05 22.28; H93 1.45 2.32 20.75", "the saddle": "Si1 0.05 2.27 17.52; Si5 1.91 5.49 17.69; Si10 0.01 0.00 16.95; Si13 -1.93 3.34 16.89; Si14 1.97 3.34 16.83; Si17 0.02 6.63 16.91; Si18 3.82 6.64 16.95; Si89 0.90 4.54 20.30; Cl90 -0.27 3.54 21.71; H91 0.45 3.71 19.07; H92 0.49 5.95 20.43; H93 2.31 4.28 20.68", "the path's end": "Si1 0.00 2.21 17.67; Si5 1.93 5.55 17.66; Si10 0.00 0.00 16.89; Si13 -1.92 3.33 16.91; Si14 1.92 3.32 16.91; Si17 0.00 6.66 16.91; Si18 3.85 6.66 16.89; Si89 2.09 5.65 19.99; Cl90 0.50 4.71 20.91; H91 -0.01 2.17 19.16; H92 2.10 7.06 20.46; H93 3.33 4.98 20.46"}, "run_times": ["relaxations with the learned potential PET-MAD and D3(BJ) (88 atoms): 55 s on 8 vCPUs (AMD EPYC).", "r²SCAN+rVV10 relaxation in our DFT code, with the learned potential PET-MAD choosing the steps, 8 runs (88 to 93 atoms): 64 to 301 s each on 16 vCPUs (AMD EPYC, Intel Xeon).", "r²SCAN+rVV10 single point in our DFT code, with a search for lower electronic states, 12 runs (88 to 93 atoms): 147 to 439 s each on 16 vCPUs (AMD EPYC, Intel Xeon).", "search for the step's paths with the learned potential PET-MAD and D3(BJ) (93 atoms): 1,675 s on 16 vCPUs (AMD EPYC).", "r²SCAN+rVV10 relaxation of a molecule in our DFT code, with the learned potential PET-MAD choosing the steps (5 atoms): 15 s on 8 vCPUs (AMD EPYC).", "r²SCAN+rVV10 single point of a molecule in our DFT code, with a search for lower electronic states (5 atoms): 17 s on 8 vCPUs (AMD EPYC).", "r²SCAN+rVV10 search for saddles and their ends in our DFT code, with the learned potential PET-MAD choosing the steps (93 atoms): 4,308 s on 16 vCPUs (AMD EPYC).", "rev-vdW-DF2 single point of a molecule in our DFT code, with a search for lower electronic states (5 atoms): 19 s on 8 vCPUs (AMD EPYC).", "RPBE single point of a molecule in our DFT code, with a search for lower electronic states (5 atoms): 10 s on 8 vCPUs (AMD EPYC).", "HSE06-D3(BJ) single point of a molecule in our DFT code, with a search for lower electronic states (5 atoms): 18 s on 8 vCPUs (AMD EPYC).", "rev-vdW-DF2 single point in our DFT code, with a search for lower electronic states (88 atoms): 106 s on 16 vCPUs (AMD EPYC).", "RPBE single point in our DFT code, with a search for lower electronic states (88 atoms): 96 s on 16 vCPUs (AMD EPYC).", "HSE06-D3(BJ) single point in our DFT code, with a search for lower electronic states (88 atoms): 16 s on one H200.", "rev-vdW-DF2 single points on 3 structures in our DFT code, with a search for lower electronic states (93 atoms): 446 s on 16 vCPUs (Intel Xeon).", "RPBE single points on 3 structures in our DFT code, with a search for lower electronic states (93 atoms): 308 s on 16 vCPUs (Intel Xeon).", "HSE06-D3(BJ) single points on 3 structures in our DFT code, with a search for lower electronic states (93 atoms): 71 s on one H100.", "r²SCAN+rVV10 force constants by finite differences in our DFT code, 4 runs (88 to 93 atoms): 537 to 5,213 s each on 16 vCPUs (AMD EPYC, Intel Xeon).", "r²SCAN+rVV10 force constants by finite differences in our DFT code (5 atoms): 81 s on 8 vCPUs (AMD EPYC)."]}